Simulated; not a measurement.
{"formula": "Ca2PbFeCl8", "space_group": "P2/m", "property": "electric field gradients and quadrupole couplings", "method": {"name": "r²SCAN+U+rVV10 (U = 2.5 eV on Fe)", "program": "dft", "known_error": "In our tests on 74 crystals, none a known magnet or with a U, 83 quadrupole couplings lay typically 10% from the measured ones, but small ones can be far off, and in four salts with nearly degenerate d orbitals Fe's Mössbauer splittings were mostly 1.6 to 3 times too large."}, "notes": ["The gradients are for atoms at rest. Vzz is the tensor's principal value of largest size. A coupling is the size of eQVzz/h, for the isotope's tabulated quadrupole moment Q (Stone, IAEA, INDC(NDS)-0833, 2021). A site's number counts its element's sites in the structure's order.", "Spin–orbit coupling is left out, which can move the gradients at and beside Pb. In our tests it moved some heavy elements' by next to nothing, and Bi's in Bi₂Se₃ by over half.", "We haven't compared a gradient at Pb with measurement, so the known error doesn't cover it.", "The gradients are those of the magnetic state, whose order, uneven filling of the orbitals or slight distortion can give a site a gradient or an asymmetry that the structure's symmetry forbids. Where it makes a site's atoms differ, the largest is given. An NQR line leaves out the hyperfine field of that order, which would split it.", "The remaining notes are on the crystal's structure and ground state.", "In our tests on five chlorides and bromides, the gap in r²SCAN with a U was up to 1.5 eV too narrow.", "r²SCAN+U+rVV10 can choose the wrong magnetic order, or give one to a crystal that really has none."], "caution": "Some of these results are doubtful; see the notes after them.", "structure": {"cell": {"a": 6.097, "b": 8.173, "c": 6.395, "beta": 90.31}, "sites": [["Ca", "2i", 0, 0.2625, 0], ["Pb", "1g", 0.5, 0, 0.5], ["Fe", "1h", 0.5, 0.5, 0.5], ["Cl", "2m", 0.2347, 0, 0.8631], ["Cl", "2n", 0.2534, 0.5, 0.8252], ["Cl", "4o", 0.2647, 0.2822, 0.3467]], "relaxed_in": "r²SCAN+U+rVV10 (U = 2.5 eV on Fe)", "starting_structure": "a calculated one from the Alexandria database"}, "values": {"sites": {"Ca": {"Vzz_1e21_V_per_m2": -0.67, "asymmetry": 0.79, "isotope": "43Ca", "quadrupole_coupling_size_MHz": 0.666, "highest_NQR_line_MHz": 0.133}, "Pb": {"Vzz_1e21_V_per_m2": 10.3, "asymmetry": 0.33}, "Fe": {"Vzz_1e21_V_per_m2": 20.1, "asymmetry": 0.16}, "Cl1": {"Vzz_1e21_V_per_m2": -4.37, "asymmetry": 0.82, "Vzz_axis": "at 77° to its shortest bond (to Ca)", "isotope": "35Cl", "quadrupole_coupling_size_MHz": 8.64, "highest_NQR_line_MHz": 4.78}, "Cl2": {"Vzz_1e21_V_per_m2": 7.42, "asymmetry": 0.78, "Vzz_axis": "towards a neighbouring Fe", "isotope": "35Cl", "quadrupole_coupling_size_MHz": 14.7, "highest_NQR_line_MHz": 8.03}, "Cl3": {"Vzz_1e21_V_per_m2": -8.01, "asymmetry": 0.49, "Vzz_axis": "at 86° to its shortest bond (to Fe)", "isotope": "35Cl", "quadrupole_coupling_size_MHz": 15.8, "highest_NQR_line_MHz": 8.22}}}, "ground_state": {"method": "r²SCAN+U+rVV10", "program": "dft", "energy_above_hull_meV_per_atom": 46, "magnetic_order": "antiferromagnetic"}, "notes_on_the_results": {"notes": ["By Löwdin's projections, Cl1's p orbital along the axis of Vzz holds 1.91 electrons, and the two across it 1.81 each on average; Cl2's p orbital along the axis of Vzz holds 1.80 electrons, and the two across it 1.89 each on average; Cl3's p orbital along the axis of Vzz holds 1.94 electrons, and the two across it 1.81 each on average. These counts move charge from anions to cations, so they compare only between sites with like neighbours, and to about 0.03 electron. In our tests an imbalance of under 0.2 electron followed the gradient poorly.", "Where the asymmetry is near 1, Vzz's sign and axis say little.", "The remaining notes are on the crystal's structure and ground state.", "The electrons with a U may settle in several states, and this is the lowest that a search found in this cell."]}, "run_times": {"this_property": ["r²SCAN+U+rVV10 single point with electric field gradients (24 atoms, 54 k-points, spin-polarised): 48 s on 16 vCPUs (Intel Xeon).", "r²SCAN+U+rVV10 single point (24 atoms, 54 k-points, spin-polarised): 51 s on 16 vCPUs (Intel Xeon).", "Together these used 26 vCPU-minutes."]}}